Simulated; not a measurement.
{"material": "amorphous SiO₂/largely crystalline HfO₂ with an oxide layer of 50% B and 50% Pa, at 3.6×10¹⁴ cations/cm²", "family": "thinner and thicker dipole layers between amorphous silica and largely crystalline hafnia", "design": {"dopant": "Pa", "codopant": "B", "share": 50, "cations": 4}, "added_cations_1e14_per_cm2": {"B": 1.81, "Pa": 1.81}, "method": "Learned potentials made this structure. NEP89 quenched the two films, and PET-MAD relaxed them, and then, with every mass set to 25 u, melted the middle of the stack at 5000 K, held it at 3200 K for 4.5 ps, cooled it to 1400 K in 9 ps and then to 100 K, and relaxed it. r²SCAN at 500 eV (PAW, Γ point, dipole correction) then relaxed it for up to 12 steps, towards 0.12 eV/Å. Atoms tagged 0 stayed where the potentials put them, and those tagged 2 moved as one body. The undoped stacks' and crystalline oxides' values were calculated beforehand in the DFT code, with the same PAW files. A threshold shift is the vacuum step of a blank, which is the same stack with a layer of HfO₂, less this stack's. The blank's layer has as many cations as this one. What HSE06 adds to the blank is taken from a blank with eight. No cell was tested for whether bonds still join the silica to the hafnia.", "check_against_measurements": "At this dose the method failed its check. With La, Al and Y, mean shifts from the blank were 0.165 V off, where predicting no shift gives 0.166, though the three came out in the measured order. From the stack with no layer, which wasn't the check's zero, they were 0.05 V off. The measured values were interpolated or scaled from other doses, and the other elements and quantities are unchecked at this one. No measured shift was compared for B. No measured shift was compared for Pa.", "limits": "There is no silicon channel, gate metal or fixed charge, and the layer was put at the interface by hand. The potentials have no explicit long-range electrostatics. PET-MAD's energies favour large dipoles more than r²SCAN's do, so it probably exaggerates differences between layers. The slab's free faces can set its gap. The melt's height is fixed by an assumed volume for each oxide, which the added thickness mostly repeats.", "note": "This is one small glass. Its step scatters from glass to glass by 0.6 to 1.2 V, depending on the layer, so only the mean of many is a prediction. A state's shares are as the DFT code divides it among the atoms, and another division would give other shares.", "zero_of_the_shifts": "The blank only adds HfO₂ to HfO₂, which should shift nothing, yet its vacuum step lies 0.21 ± 0.05 V from that of the stack with no layer, for an unknown cause. So the zero of these shifts is unsure by about that much, and those from the blank were mostly more negative than the measured ones.", "threshold_shift_of_all_cells_V": {"mean": -0.231, "standard_error": 0.065, "cells": 126, "mean_from_the_stack_with_no_layer": -0.014}, "r2SCAN": {"vacuum_step_hafnia_less_silica_eV": -0.511, "slab_gap_eV": 1.935, "highest_filled_state_shares": {"O": 0.95, "Si": 0.0, "Hf": 0.05, "B": 0.0, "Pa": 0.0}, "lowest_empty_state_shares": {"O": 0.09, "Si": 0.0, "Hf": 0.0, "B": 0.0, "Pa": 0.91}, "threshold_shift_V": -0.152, "largest_force_left_eV_per_angstrom": 0.118, "dopants": {"B": {"effective_coordination_number": 2.95, "oxygen_bond_angstrom": 1.374, "share_of_its_oxygens_on_Si": 0.5, "share_of_its_oxygens_on_Hf": 0.5}, "Pa": {"effective_coordination_number": 3.86, "oxygen_bond_angstrom": 2.113, "share_of_its_oxygens_on_Si": 0.29, "share_of_its_oxygens_on_Hf": 0.71}}, "Si_O_Si_bridges": 42, "oxygens_on_one_Si": 12, "O_O_bonds": 0}, "structure_from_the_learned_potentials": {"cell_angstrom": [10.5, 10.5, 28.0], "elements": "O O O O O O O O O Si O O Si Si O Si Si Si O O O O O O O Si O O O O O Si O O O O O O O O O O Si Si Si O Si O O O Si O O O Si Si O O Si Si Si O Si O Si Si O O Si O Si Si O Hf O O Hf Hf Hf O O Hf Hf O O O O Hf O O O O Hf Hf Hf Hf Hf O O O O Hf Hf O O O Hf O Hf O O O Hf Hf O O Hf O O Hf O Hf O O O Hf Hf O O O O O O Hf O O O O O O O O O O O B O O O Pa O Pa O O O B", "tags": "011011101101010001010010001001110010000111001101111111010001000001001111211122121221111211221111112221122222122211212222221212211111221222121111111111111111", "positions_angstrom": [[2.528, 2.356, 7.928], [3.041, 8.33, 11.047], [9.114, 0.308, 10.765], [9.384, 2.866, 5.655], [1.042, 5.607, 13.339], [9.239, 6.504, 12.138], [0.741, 0.896, 12.981], [5.701, 1.542, 8.313], [4.559, 2.088, 10.545], [1.782, 8.007, 10.086], [9.777, 0.232, 5.925], [1.049, 6.785, 10.885], [1.121, 2.605, 8.702], [9.759, 8.547, 14.154], [4.651, 5.591, 5.385], [5.046, 5.304, 8.539], [5.757, 1.38, 6.7], [9.805, 9.611, 9.928], [10.267, 6.33, 7.741], [8.345, 1.65, 12.969], [6.161, 8.542, 8.043], [0.676, 4.146, 8.545], [0.469, 8.168, 13.084], [8.3, 8.687, 6.373], [2.06, 7.514, 8.526], [2.782, 2.344, 6.309], [3.689, 0.155, 11.971], [6.246, 7.569, 5.6], [6.214, 5.723, 7.508], [9.183, 8.205, 10.328], [0.913, 9.395, 10.097], [0.367, 6.672, 12.358], [2.756, 3.814, 5.621], [6.211, 10.37, 6.226], [7.224, 2.155, 10.451], [10.495, 1.789, 7.86], [9.468, 9.701, 8.379], [2.093, 6.323, 6.216], [4.251, 1.66, 6.087], [5.385, 9.037, 10.408], [1.02, 2.096, 10.266], [7.042, 6.983, 10.313], [6.706, 8.83, 6.546], [8.045, 3.649, 6.241], [4.324, 9.145, 11.606], [5.004, 2.346, 13.134], [3.29, 5.213, 6.204], [10.417, 3.384, 12.293], [2.556, 2.554, 12.237], [4.752, 6.657, 9.376], [3.956, 1.807, 11.984], [5.654, 4.051, 9.358], [6.642, 0.128, 11.997], [3.498, 3.39, 14.731], [1.117, 7.121, 7.255], [7.888, 1.092, 11.51], [1.428, 1.684, 5.66], [7.371, 4.934, 5.413], [9.78, 4.975, 8.507], [0.984, 2.177, 11.934], [6.162, 5.963, 5.902], [6.855, 2.518, 6.265], [9.676, 9.382, 6.808], [8.59, 4.231, 7.681], [10.389, 1.69, 6.229], [5.897, 7.817, 9.487], [3.717, 4.89, 7.734], [0.492, 8.458, 6.563], [8.603, 6.763, 10.657], [9.107, 5.444, 9.874], [5.838, 2.463, 9.644], [8.362, 5.822, 14.79], [3.569, 9.086, 22.615], [2.353, 5.016, 14.744], [10.065, 1.206, 16.641], [4.914, 3.359, 17.848], [1.82, 2.685, 22.185], [1.82, 7.934, 22.182], [6.455, 4.057, 16.857], [7.072, 6.645, 22.551], [3.56, 8.502, 15.507], [3.569, 5.27, 21.084], [5.32, 7.933, 22.183], [4.798, 8.638, 13.076], [5.865, 3.254, 15.123], [2.035, 8.519, 18.012], [6.983, 5.212, 18.826], [0.073, 0.02, 21.084], [0.173, 9.509, 15.141], [3.505, 5.827, 18.895], [0.068, 3.836, 22.608], [5.318, 9.4, 20.795], [9.697, 1.074, 14.626], [5.404, 1.6, 18.524], [5.353, 6.527, 18.49], [0.321, 9.58, 17.301], [5.232, 7.17, 14.792], [10.225, 7.612, 17.693], [0.071, 6.646, 22.551], [3.571, 1.396, 22.557], [1.82, 4.149, 20.793], [6.793, 9.311, 17.364], [3.559, 9.723, 17.388], [8.822, 9.404, 20.791], [1.822, 1.423, 20.603], [8.823, 6.675, 20.597], [8.82, 2.683, 22.177], [0.071, 9.087, 22.609], [8.85, 1.128, 18.273], [7.067, 3.834, 22.604], [5.316, 1.421, 20.597], [7.071, 1.394, 22.548], [8.812, 6.304, 18.294], [1.633, 6.512, 18.294], [5.32, 6.672, 20.599], [8.711, 9.781, 17.311], [5.318, 2.684, 22.178], [8.819, 4.152, 20.79], [8.825, 1.424, 20.595], [0.069, 5.269, 21.083], [1.822, 6.671, 20.599], [7.07, 0.018, 21.082], [7.412, 2.537, 17.835], [3.57, 3.837, 22.61], [1.86, 5.708, 16.5], [7.069, 5.269, 21.082], [3.57, 0.019, 21.088], [0.036, 5.372, 18.935], [3.72, 0.432, 18.943], [5.432, 5.961, 16.533], [5.35, 0.319, 16.948], [2.064, 0.055, 16.274], [1.823, 9.398, 20.791], [8.821, 7.936, 22.179], [7.022, 0.218, 18.954], [3.57, 6.644, 22.554], [0.07, 1.395, 22.554], [5.317, 4.151, 20.788], [3.748, 6.126, 14.084], [7.07, 9.085, 22.608], [4.944, 8.389, 17.969], [10.414, 2.954, 14.617], [6.415, 8.836, 15.408], [8.966, 4.631, 13.871], [7.752, 1.025, 15.403], [9.928, 3.687, 13.579], [0.035, 0.133, 18.967], [8.265, 5.36, 16.408], [4.17, 0.441, 14.554], [2.57, 9.87, 14.276], [8.658, 9.618, 13.72], [6.501, 0.196, 14.105], [9.293, 7.173, 14.846], [7.297, 7.644, 18.322], [6.9, 6.233, 14.245], [4.75, 3.031, 14.372]]}, "structure_after_r2SCAN": {"cell_angstrom": [10.5, 10.5, 28.0], "elements": "O O O O O O O O O Si O O Si Si O Si Si Si O O O O O O O Si O O O O O Si O O O O O O O O O O Si Si Si O Si O O O Si O O O Si Si O O Si Si Si O Si O Si Si O O Si O Si Si O Hf O O Hf Hf Hf O O Hf Hf O O O O Hf O O O O Hf Hf Hf Hf Hf O O O O Hf Hf O O O Hf O Hf O O O Hf Hf O O Hf O O Hf O Hf O O O Hf Hf O O O O O O Hf O O O O O O O O O O O B O O O Pa O Pa O O O B", "tags": "011011101101010001010010001001110010000111001101111111010001000001001111211122121221111211221111112221122222122211212222221212211111221222121111111111111111", "positions_angstrom": [[2.528, 2.356, 7.928], [2.987, 8.296, 11.065], [9.094, 0.329, 10.733], [9.384, 2.866, 5.655], [0.987, 5.522, 13.242], [9.198, 6.495, 12.096], [0.731, 0.841, 12.902], [5.701, 1.542, 8.313], [4.502, 2.12, 10.486], [1.747, 7.981, 10.076], [9.777, 0.232, 5.925], [1.01, 6.729, 10.814], [1.121, 2.605, 8.702], [9.677, 8.497, 14.007], [4.651, 5.591, 5.385], [5.046, 5.304, 8.539], [5.757, 1.38, 6.7], [9.777, 9.606, 9.929], [10.267, 6.33, 7.741], [8.251, 1.616, 12.938], [6.161, 8.542, 8.043], [0.676, 4.146, 8.545], [0.452, 8.11, 12.999], [8.3, 8.687, 6.373], [2.06, 7.514, 8.526], [2.782, 2.344, 6.309], [3.616, 0.16, 11.853], [6.246, 7.569, 5.6], [6.214, 5.723, 7.508], [9.118, 8.217, 10.321], [0.878, 9.369, 10.119], [0.329, 6.609, 12.285], [2.756, 3.814, 5.621], [6.211, 10.37, 6.226], [7.201, 2.171, 10.424], [10.495, 1.789, 7.86], [9.468, 9.701, 8.379], [2.093, 6.323, 6.216], [4.251, 1.66, 6.087], [5.297, 9.061, 10.311], [1.037, 2.045, 10.233], [6.983, 6.995, 10.319], [6.706, 8.83, 6.546], [8.045, 3.649, 6.241], [4.274, 9.161, 11.527], [4.991, 2.268, 13.046], [3.29, 5.213, 6.204], [10.362, 3.313, 12.2], [2.518, 2.563, 12.217], [4.719, 6.655, 9.362], [3.902, 1.798, 11.915], [5.663, 4.064, 9.358], [6.582, 0.11, 11.9], [3.563, 3.396, 14.646], [1.117, 7.121, 7.255], [7.835, 1.078, 11.464], [1.428, 1.684, 5.66], [7.371, 4.934, 5.413], [9.78, 4.975, 8.507], [0.964, 2.139, 11.885], [6.162, 5.963, 5.902], [6.855, 2.518, 6.265], [9.676, 9.382, 6.808], [8.59, 4.231, 7.681], [10.389, 1.69, 6.229], [5.859, 7.816, 9.465], [3.717, 4.89, 7.734], [0.492, 8.458, 6.563], [8.549, 6.767, 10.632], [9.065, 5.457, 9.847], [5.816, 2.476, 9.63], [8.301, 5.776, 14.635], [3.529, 9.046, 22.412], [2.37, 4.981, 14.597], [10.028, 1.144, 16.497], [4.88, 3.307, 17.648], [1.78, 2.646, 21.982], [1.781, 7.895, 21.979], [6.456, 4.008, 16.728], [7.032, 6.606, 22.348], [3.464, 8.441, 15.314], [3.53, 5.231, 20.881], [5.281, 7.894, 21.98], [4.79, 8.679, 12.981], [5.929, 3.143, 14.986], [2.019, 8.485, 17.849], [6.938, 5.173, 18.627], [0.034, -0.019, 20.881], [0.078, 9.468, 14.994], [3.479, 5.788, 18.7], [0.028, 3.796, 22.405], [5.279, 9.361, 20.592], [9.606, 0.992, 14.531], [5.354, 1.552, 18.326], [5.314, 6.508, 18.303], [0.289, 9.528, 17.152], [5.191, 7.106, 14.662], [10.206, 7.562, 17.521], [0.031, 6.607, 22.348], [3.532, 1.356, 22.354], [1.781, 4.11, 20.59], [6.777, 9.276, 17.176], [3.528, 9.684, 17.186], [8.783, 9.365, 20.588], [1.783, 1.384, 20.4], [8.784, 6.636, 20.394], [8.78, 2.644, 21.974], [0.031, 9.048, 22.406], [8.81, 1.068, 18.123], [7.028, 3.794, 22.401], [5.277, 1.382, 20.394], [7.032, 1.355, 22.345], [8.79, 6.272, 18.129], [1.609, 6.483, 18.128], [5.28, 6.633, 20.396], [8.698, 9.702, 17.183], [5.279, 2.645, 21.975], [8.78, 4.113, 20.587], [8.786, 1.385, 20.392], [0.03, 5.23, 20.88], [1.783, 6.632, 20.396], [7.031, -0.022, 20.879], [7.392, 2.493, 17.669], [3.531, 3.797, 22.407], [1.882, 5.73, 16.309], [7.03, 5.23, 20.879], [3.531, -0.021, 20.885], [0.01, 5.333, 18.738], [3.682, 0.39, 18.728], [5.377, 5.912, 16.346], [5.307, 0.286, 16.716], [1.996, -0.015, 16.073], [1.783, 9.359, 20.588], [8.782, 7.897, 21.976], [6.968, 0.174, 18.749], [3.53, 6.605, 22.351], [0.031, 1.355, 22.351], [5.278, 4.111, 20.585], [3.718, 6.106, 13.865], [7.031, 9.046, 22.405], [4.917, 8.361, 17.756], [10.285, 2.876, 14.517], [6.361, 8.788, 15.223], [8.896, 4.582, 13.721], [7.665, 0.83, 15.328], [9.844, 3.625, 13.474], [0.012, 0.093, 18.788], [8.222, 5.315, 16.24], [4.038, 0.382, 14.403], [2.454, 9.784, 14.112], [8.578, 9.55, 13.541], [6.365, 0.142, 14.007], [9.231, 7.128, 14.719], [7.259, 7.6, 18.11], [6.849, 6.186, 14.066], [4.786, 2.987, 14.272]]}, "run_times": ["melt and quench of 2 cells with the learned potential PET-MAD, 64 runs (156 atoms): 2,902 to 4,770 s each on 4 vCPUs (AMD EPYC).", "r²SCAN relaxation, 127 runs (156 atoms): 248 to 3,036 s each on 16 vCPUs (AMD EPYC, Intel Xeon).", "HSE06 single point, 4 runs (156 atoms): 382 to 562 s each on 16 vCPUs (AMD EPYC)."]}